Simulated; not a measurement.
{"material": "Sn on AlN(0001)", "family": "contacts to nitride semiconductors", "design": {"semiconductor": "AlN", "face": "(0001)", "contact": "Sn"}, "name": "Sn on AlN(0001)", "semiconductor": "AlN", "semiconductor_face": "(0001)", "contact": "Sn", "contact_structure": "white tin", "contact_space_group": "I4_1/amd", "spin": "none, so any magnetic order is left out", "terminating_element": null, "segregated_element": null, "method": "Periodic cells of alternating semiconductor and contact, each with two interfaces and its own orientation of the contact, which takes the strain. The learned potential PET-MAD chose each cell's endings and arrangement. Our DFT code then relaxed all but the semiconductor's middle in r²SCAN (PAW, 480 eV). A barrier joins r²SCAN's Fermi level to the bulk's HSE06 band edges through the electrostatic potential in that middle, with spin–orbit coupling in the valence edge. It is the named face's, and the interface energy is the mean of that face's and the opposite one's. The interface energy is against the bulk semiconductor and the strained contact, whose strain energy is the learned potential's, at the chemical potentials given, which are in the middle of any range that is left free, and against the pure element for any added atoms. That with no reservoir has each cell at the potentials that favour it least, of those that the two crystals allow. A relaxation has settled once its forces are under 0.12 eV/Å and the next step promises under 0.03 eV, or once they are under 0.35 eV/Å and two steps have gained under 0.03 eV.", "check_against_measurements": {"summary": "This method failed its comparison with measurements on such contacts. Against published electron barriers of 13 contacts on GaN and AlN, it was 1.16 eV off (root mean square), though studies of n-type and p-type layers differ by more than that among themselves. Within one study, the difference between two contacts was 1.00 eV off, which is worse than the 0.42 eV of predicting none. AlGaN₂, BN, most compounds and interface energies are unchecked. That comparison came before the search was made to favour stoichiometric faces, and a rerun of most of its cases was still worse than predicting none. The calculated gaps of GaN and AlN are 3.15 and 5.61 eV, against a measured 3.43 (Liu et al., MRS Proceedings) and 6.02 (Physical Review B 82, 075208, 2010). So these values are this method's, and aren't known to be a real contact's.", "properties": {}}, "notes": ["with one cell, the barrier is that of the arrangement found, and another search could give a different one", "on this polar face the barrier is rough, as the potential's slope in the semiconductor's middle is followed in a straight line to the face", "every interface is clean and at 0 K; the search lets the outer 3 to 4 Å of each crystal mix, which for a reactive metal can take up most or all of the contact, as that may be only 11 Å thick", "the search is short and can miss the lowest arrangement, and the barriers have no image lowering or band bending", "the k-mesh is shifted to leave out the zone's centre, so states at a band's very edge aren't sampled; a negative barrier means that the Fermi level lies in the band, and its size is rough", "VASP supplied the band edges' small steps from the k-mesh to the true extrema, and the spin–orbit shift", "in choosing the cells, any more or less N than a stoichiometric face has was priced at whichever end of the semiconductor's range of chemical potentials favours it least", "the search could add or remove outer atoms, so the element that meets the contact needn't be the one that usually ends this face"], "electron_barrier_eV": 1.98, "hole_barrier_eV": 3.63, "hse06_band_gap_eV": 5.61, "interface_energy_J_per_m2": 2.01, "interface_energy_with_no_reservoir_J_per_m2": 2.01, "values_are": "means over the cells", "cells_without_a_result": 0, "barrier_standard_error_eV": 0.27, "barrier_standard_error_is": "from the 0.27 eV by which such a contact's cells usually scatter", "chemical_potentials_against_the_elements_eV": {"Al": -1.63, "N": -1.63, "Sn": 0.0}, "cells": [{"contact_face": "(110)", "contact_strains_percent": [4.4, -3.4], "area_angstrom2": 66.8, "formula": "Al72N72Sn41", "electron_barrier_eV": 1.98, "hole_barrier_eV": 3.63, "interface_energy_J_per_m2": 2.01, "rough_electron_barrier_at_the_opposite_face_eV": 3.04, "k_mesh": [4, 4, 1], "largest_force_eV_per_angstrom": 0.103, "relaxation_settled": true, "thickest_mixed_layer_angstrom": 0.0, "contact_atoms": 41, "contact_atoms_over_3.6_angstrom_from_the_semiconductors": 30, "structure_from_the_learned_potential": {"lattice_angstrom": [[6.212, 0.0, 0.0], [0.0, 10.759, 0.0], [0.026, 2.347, 40.91]], "species": ["Sn", "Sn", "Sn", "Sn", "Sn", "Sn", "Sn", "Sn", "Sn", "Sn", "Sn", "N", "N", "N", "N", "N", "N", "N", "N", "Al", "Al", "Al", "Al", "Al", "Al", "Al", "Al", "N", "N", "N", "N", "N", "N", "N", "N", "Al", "Al", "Al", "Al", "Al", "Al", "Al", "Al", "N", "N", "N", "N", "N", "N", "N", "N", "Al", "Al", "Al", "Al", "Al", "Al", "Al", "Al", "N", "N", "N", "N", "N", "N", "N", "N", "Al", "Al", "Al", "Al", "Al", "Al", "Al", "Al", "N", "N", "N", "N", "N", "N", "N", "N", "Al", "Al", "Al", "Al", "Al", "Al", "Al", "Al", "N", "N", "N", "N", "N", "N", "N", "N", "Al", "Al", "Al", "Al", "Al", "Al", "Al", "Al", "N", "N", "N", "N", "N", "N", "N", "N", "Al", "Al", "Al", "Al", "Al", "Al", "Al", "Al", "N", "N", "N", "N", "N", "N", "N", "N", "Al", "Al", "Al", "Al", "Al", "Al", "Al", "Al", "N", "N", "N", "N", "N", "N", "N", "N", "Al", "Al", "Al", "Al", "Al", "Al", "Al", "Al", "Sn", "Sn", "Sn", "Sn", "Sn", "Sn", "Sn", "Sn", "Sn", "Sn", "Sn", "Sn", "Sn", "Sn", "Sn", "Sn", "Sn", "Sn", "Sn", "Sn", "Sn", "Sn", "Sn", "Sn", "Sn", "Sn", "Sn", "Sn", "Sn", "Sn"], "cartesian_positions_angstrom": [[2.852, 5.194, -15.491], [5.326, 3.13, -15.432], [1.713, 0.962, -15.259], [4.138, 9.576, -15.022], [0.143, 7.279, -14.995], [0.008, 5.268, -12.503], [0.03, 10.734, -12.458], [4.606, 2.564, -12.446], [1.609, 2.662, -12.442], [3.144, 5.578, -12.426], [3.049, 8.911, -11.871], [0.002, 5.393, -10.311], [4.574, 8.113, -10.272], [3.098, 10.662, -10.253], [4.66, 2.672, -10.251], [1.623, 8.114, -10.251], [6.208, 10.755, -10.243], [1.565, 2.677, -10.249], [3.108, 5.379, -10.232], [6.204, 7.235, -9.806], [3.109, 1.721, -9.702], [4.664, 4.476, -9.68], [1.554, 4.483, -9.675], [0.004, 1.786, -9.662], [4.666, 9.868, -9.611], [3.105, 7.156, -9.584], [1.534, 9.873, -9.594], [6.209, 7.182, -7.85], [3.108, 1.779, -7.795], [4.662, 4.48, -7.789], [1.551, 4.482, -7.786], [0.002, 1.79, -7.773], [4.668, 9.869, -7.731], [3.105, 7.16, -7.721], [1.541, 9.87, -7.721], [6.211, 5.394, -7.2], [4.657, 2.686, -7.183], [1.558, 2.686, -7.183], [4.671, 8.065, -7.173], [1.538, 8.063, -7.173], [3.107, 5.365, -7.161], [3.106, 10.758, -7.154], [6.209, 0.009, -7.136], [-0.001, 0.005, -5.254], [3.106, 0.001, -5.265], [1.554, 2.689, -5.285], [6.212, 5.383, -5.295], [4.658, 2.69, -5.285], [3.106, 5.371, -5.273], [1.546, 8.064, -5.276], [4.664, 8.065, -5.276], [4.658, 9.86, -4.675], [1.552, 9.859, -4.676], [6.212, 1.798, -4.676], [4.662, 4.482, -4.682], [3.106, 1.795, -4.677], [1.55, 4.482, -4.682], [6.211, 7.17, -4.674], [3.105, 7.17, -4.684], [4.659, 9.863, -2.781], [1.553, 9.863, -2.781], [6.212, 1.793, -2.781], [4.659, 4.483, -2.781], [3.106, 1.793, -2.781], [1.553, 4.483, -2.781], [6.212, 7.173, -2.781], [3.106, 7.173, -2.781], [0.0, 0.0, -2.193], [3.106, 0.0, -2.193], [1.553, 2.69, -2.193], [6.212, 5.38, -2.193], [4.659, 2.69, -2.193], [3.106, 5.38, -2.193], [1.553, 8.069, -2.193], [4.659, 8.069, -2.193], [0.0, 0.0, -0.294], [3.106, 0.0, -0.294], [1.553, 2.69, -0.294], [6.212, 5.38, -0.294], [4.659, 2.69, -0.294], [3.106, 5.38, -0.294], [1.553, 8.069, -0.294], [4.659, 8.069, -0.294], [4.659, 9.863, 0.294], [1.553, 9.863, 0.294], [6.212, 1.793, 0.294], [4.659, 4.483, 0.294], [3.106, 1.793, 0.294], [1.553, 4.483, 0.294], [6.212, 7.173, 0.294], [3.106, 7.173, 0.294], [4.659, 9.863, 2.193], [1.553, 9.863, 2.193], [6.212, 1.793, 2.193], [4.659, 4.483, 2.193], [3.106, 1.793, 2.193], [1.553, 4.483, 2.193], [6.212, 7.173, 2.193], [3.106, 7.173, 2.193], [0.0, 0.0, 2.781], [3.106, 0.0, 2.781], [1.553, 2.69, 2.781], [6.212, 5.38, 2.781], [4.659, 2.69, 2.781], [3.106, 5.38, 2.781], [1.553, 8.069, 2.781], [4.659, 8.069, 2.781], [0.0, -0.001, 4.697], [3.11, 0.0, 4.697], [1.553, 2.689, 4.69], [6.213, 5.381, 4.689], [4.659, 2.688, 4.695], [3.103, 5.381, 4.694], [1.55, 8.073, 4.697], [4.659, 8.072, 4.696], [4.661, 9.863, 5.27], [1.556, 9.868, 5.263], [6.214, 1.792, 5.259], [4.66, 4.485, 5.25], [3.104, 1.794, 5.261], [1.55, 4.48, 5.256], [6.209, 7.172, 5.259], [3.104, 7.177, 5.254], [4.659, 4.489, 7.161], [3.101, 7.181, 7.173], [0.005, 1.793, 7.178], [3.103, 1.798, 7.184], [1.548, 4.477, 7.176], [1.565, 9.875, 7.187], [6.207, 7.168, 7.184], [4.665, 9.861, 7.205], [3.102, 5.381, 7.702], [4.663, 2.698, 7.711], [1.544, 8.078, 7.717], [0.011, 0.006, 7.748], [3.115, 0.014, 7.752], [4.656, 8.059, 7.739], [1.549, 2.691, 7.748], [-0.002, 5.37, 7.738], [4.67, 2.709, 9.613], [3.1, 5.4, 9.612], [1.529, 8.089, 9.636], [0.022, 10.755, 9.678], [3.143, 0.035, 9.705], [4.642, 8.036, 9.697], [1.547, 2.689, 9.698], [0.003, 5.35, 9.671], [1.583, 9.875, 10.247], [4.683, 9.846, 10.218], [3.055, 7.168, 10.179], [3.137, 1.852, 10.226], [6.187, 1.796, 10.259], [4.639, 4.487, 10.223], [1.586, 4.492, 10.251], [0.012, 7.142, 10.244], [3.44, 3.952, 12.645], [1.29, 6.424, 12.679], [5.192, 1.519, 12.83], [2.137, 9.216, 12.87], [5.218, 9.362, 12.938], [0.928, 6.268, 15.48], [3.251, 4.247, 15.478], [5.064, 8.449, 15.653], [6.177, 1.908, 15.514], [2.148, 10.64, 15.412], [5.666, 4.466, 17.207], [1.032, 9.058, 17.603], [2.153, 2.567, 17.622], [3.254, 6.852, 17.288], [4.434, 0.329, 17.243], [3.704, 9.153, 19.511], [4.781, 2.66, 19.48], [-0.14, 7.02, 19.461], [0.91, 0.592, 19.589], [2.221, 4.986, 19.459], [0.274, 3.965, 21.586], [1.548, 8.42, 21.603], [2.758, 1.817, 21.627], [4.014, 6.193, 21.542], [5.139, 10.555, 21.758], [5.193, 8.139, 23.632], [0.118, 1.68, 23.755], [1.383, 5.927, 23.52], [2.501, 10.291, 23.944], [3.891, 3.804, 23.583]]}, "structure_relaxed_in_r2scan": {"lattice_angstrom": [[6.212, 0.0, 0.0], [0.0, 10.759, 0.0], [0.008, 2.663, 40.96]], "species": ["Sn", "Sn", "Sn", "Sn", "Sn", "Sn", "Sn", "Sn", "Sn", "Sn", "Sn", "N", "N", "N", "N", "N", "N", "N", "N", "Al", "Al", "Al", "Al", "Al", "Al", "Al", "Al", "N", "N", "N", "N", "N", "N", "N", "N", "Al", "Al", "Al", "Al", "Al", "Al", "Al", "Al", "N", "N", "N", "N", "N", "N", "N", "N", "Al", "Al", "Al", "Al", "Al", "Al", "Al", "Al", "N", "N", "N", "N", "N", "N", "N", "N", "Al", "Al", "Al", "Al", "Al", "Al", "Al", "Al", "N", "N", "N", "N", "N", "N", "N", "N", "Al", "Al", "Al", "Al", "Al", "Al", "Al", "Al", "N", "N", "N", "N", "N", "N", "N", "N", "Al", "Al", "Al", "Al", "Al", "Al", "Al", "Al", "N", "N", "N", "N", "N", "N", "N", "N", "Al", "Al", "Al", "Al", "Al", "Al", "Al", "Al", "N", "N", "N", "N", "N", "N", "N", "N", "Al", "Al", "Al", "Al", "Al", "Al", "Al", "Al", "N", "N", "N", "N", "N", "N", "N", "N", "Al", "Al", "Al", "Al", "Al", "Al", "Al", "Al", "Sn", "Sn", "Sn", "Sn", "Sn", "Sn", "Sn", "Sn", "Sn", "Sn", "Sn", "Sn", "Sn", "Sn", "Sn", "Sn", "Sn", "Sn", "Sn", "Sn", "Sn", "Sn", "Sn", "Sn", "Sn", "Sn", "Sn", "Sn", "Sn", "Sn"], "cartesian_positions_angstrom": [[2.981, 4.751, -15.315], [5.317, 2.786, -15.47], [1.728, 0.636, -15.361], [4.271, 9.681, -14.766], [-0.014, 7.304, -14.75], [-0.017, 5.237, -12.475], [0.108, 10.796, -12.454], [4.643, 2.592, -12.444], [1.646, 2.682, -12.42], [3.067, 5.665, -12.444], [2.981, 8.874, -11.9], [-0.001, 5.396, -10.275], [4.572, 8.116, -10.268], [3.096, 10.684, -10.231], [4.665, 2.679, -10.219], [1.619, 8.118, -10.234], [6.213, 10.759, -10.219], [1.565, 2.684, -10.217], [3.108, 5.377, -10.218], [6.197, 7.237, -9.806], [3.113, 1.733, -9.693], [4.657, 4.48, -9.672], [1.556, 4.486, -9.665], [0.006, 1.79, -9.652], [4.661, 9.873, -9.629], [3.109, 7.154, -9.589], [1.539, 9.884, -9.591], [6.209, 7.185, -7.834], [3.108, 1.783, -7.771], [4.663, 4.483, -7.768], [1.549, 4.485, -7.764], [0.004, 1.792, -7.751], [4.668, 9.868, -7.728], [3.105, 7.162, -7.715], [1.543, 9.869, -7.709], [6.211, 5.398, -7.198], [4.658, 2.689, -7.181], [1.558, 2.689, -7.179], [4.67, 8.069, -7.178], [1.539, 8.065, -7.175], [3.107, 5.368, -7.163], [3.109, 10.76, -7.16], [6.208, 0.008, -7.142], [-0.001, 0.006, -5.25], [3.107, 0.002, -5.259], [1.555, 2.692, -5.273], [6.212, 5.388, -5.285], [4.659, 2.692, -5.274], [3.106, 5.374, -5.265], [1.547, 8.066, -5.27], [4.664, 8.068, -5.271], [4.659, 9.862, -4.681], [1.553, 9.862, -4.683], [6.212, 1.798, -4.682], [4.662, 4.484, -4.687], [3.107, 1.795, -4.682], [1.55, 4.484, -4.687], [6.211, 7.173, -4.679], [3.106, 7.172, -4.69], [4.659, 9.863, -2.781], [1.553, 9.863, -2.781], [6.212, 1.793, -2.781], [4.659, 4.483, -2.781], [3.106, 1.793, -2.781], [1.553, 4.483, -2.781], [6.212, 7.173, -2.781], [3.106, 7.173, -2.781], [0.0, 0.0, -2.193], [3.106, 0.0, -2.193], [1.553, 2.69, -2.193], [6.212, 5.38, -2.193], [4.659, 2.69, -2.193], [3.106, 5.38, -2.193], [1.553, 8.069, -2.193], [4.659, 8.069, -2.193], [0.0, 0.0, -0.294], [3.106, 0.0, -0.294], [1.553, 2.69, -0.294], [6.212, 5.38, -0.294], [4.659, 2.69, -0.294], [3.106, 5.38, -0.294], [1.553, 8.069, -0.294], [4.659, 8.069, -0.294], [4.659, 9.863, 0.294], [1.553, 9.863, 0.294], [6.212, 1.793, 0.294], [4.659, 4.483, 0.294], [3.106, 1.793, 0.294], [1.553, 4.483, 0.294], [6.212, 7.173, 0.294], [3.106, 7.173, 0.294], [4.659, 9.863, 2.193], [1.553, 9.863, 2.193], [6.212, 1.793, 2.193], [4.659, 4.483, 2.193], [3.106, 1.793, 2.193], [1.553, 4.483, 2.193], [6.212, 7.173, 2.193], [3.106, 7.173, 2.193], [0.0, 0.0, 2.781], [3.106, 0.0, 2.781], [1.553, 2.69, 2.781], [6.212, 5.38, 2.781], [4.659, 2.69, 2.781], [3.106, 5.38, 2.781], [1.553, 8.069, 2.781], [4.659, 8.069, 2.781], [0.001, -0.003, 4.686], [3.112, -0.001, 4.684], [1.553, 2.691, 4.682], [6.213, 5.383, 4.681], [4.661, 2.692, 4.685], [3.104, 5.383, 4.687], [1.549, 8.072, 4.691], [4.66, 8.07, 4.688], [4.662, 9.86, 5.277], [1.559, 9.867, 5.269], [6.215, 1.789, 5.26], [4.662, 4.489, 5.259], [3.106, 1.792, 5.259], [1.549, 4.484, 5.264], [6.209, 7.17, 5.275], [3.105, 7.178, 5.265], [4.663, 4.495, 7.159], [3.1, 7.182, 7.17], [0.005, 1.784, 7.16], [3.106, 1.794, 7.158], [1.548, 4.482, 7.171], [1.57, 9.874, 7.174], [6.206, 7.165, 7.19], [4.667, 9.853, 7.193], [3.103, 5.386, 7.728], [4.663, 2.695, 7.709], [1.545, 8.082, 7.743], [0.014, -0.005, 7.76], [3.123, 0.014, 7.771], [4.653, 8.059, 7.776], [1.554, 2.687, 7.742], [0.001, 5.37, 7.782], [4.676, 2.707, 9.585], [3.105, 5.404, 9.622], [1.528, 8.101, 9.638], [0.03, 10.745, 9.67], [3.156, 0.043, 9.694], [4.637, 8.034, 9.713], [1.552, 2.68, 9.65], [0.004, 5.351, 9.723], [1.602, 9.884, 10.292], [4.688, 9.845, 10.292], [3.042, 7.172, 10.22], [3.144, 1.856, 10.26], [6.204, 1.795, 10.204], [4.629, 4.468, 10.235], [1.603, 4.466, 10.301], [0.016, 7.164, 10.304], [3.27, 3.776, 12.577], [1.377, 6.682, 12.73], [5.366, 1.614, 12.77], [2.454, 9.401, 12.874], [5.557, 9.33, 12.925], [0.843, 5.989, 15.434], [2.622, 3.292, 15.315], [5.236, 8.343, 15.637], [6.103, 1.946, 15.472], [2.441, 10.979, 15.328], [5.03, 4.367, 16.81], [1.328, 9.241, 17.506], [2.168, 2.615, 18.612], [3.141, 6.739, 17.011], [4.706, 0.053, 17.318], [3.735, 9.073, 19.661], [5.161, 2.656, 19.212], [0.023, 7.364, 19.716], [0.626, 0.163, 19.935], [2.217, 5.41, 19.493], [0.11, 4.238, 21.466], [1.568, 8.579, 21.972], [2.544, 2.002, 21.588], [4.03, 6.364, 21.604], [4.55, 10.649, 22.199], [5.301, 8.214, 23.95], [0.172, 1.778, 23.558], [1.449, 5.945, 23.696], [2.547, 10.195, 24.631], [3.929, 3.84, 23.456]]}}], "run_times": ["structure search with the learned potential PET-MAD (185 atoms): 1,145 s on 16 vCPUs (AMD EPYC).", "r²SCAN relaxation in our DFT code (185 atoms): 707 s on 16 vCPUs (AMD EPYC).", "r²SCAN single point in our DFT code (185 atoms): 918 s on 16 vCPUs (AMD EPYC)."]}